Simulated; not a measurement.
{"formula": "InGa4Bi", "space_group": "F-43m", "property": "plasma frequency and Fermi velocity", "method": {"name": "r²SCAN", "program": "The DFT code and BoltzTraP2 26.3.1", "known_error": "In our tests on 28 metals, its plasma frequencies missed the measured ones by 13% in the median and were mostly too high, most of all in the magnets Fe and FeSn, at 1.7 and 2.6 times the measured."}, "notes": ["BoltzTraP2 interpolated the bands from 364 irreducible k-points. The sums over the Fermi surface are at 300 K, without spin–orbit coupling. The plasma frequency is Drude's, unscreened. All electrons are taken to have one mean free path λ, which isn't calculated. Correlations that make electrons heavier are left out."], "structure": {"cell": {"a": 8.076}, "sites": [["In", "4a", 0, 0, 0], ["Ga", "16e", 0.6257, 0.6257, 0.6257], ["Bi", "4c", 0.25, 0.25, 0.25]], "relaxed_in": "r²SCAN", "starting_structure": "a calculated one from the Alexandria database"}, "values": {"plasma_frequency_eV": 9.57, "rms_fermi_velocity_1e5_m_per_s": 13.0, "resistivity_times_mean_free_path_1e-16_ohm_m2": 7.18}, "ground_state": {"method": "r²SCAN", "program": "dft", "energy_above_hull_meV_per_atom": 218, "magnetic_order": "none"}, "notes_on_the_results": {"notes": ["On their own k-mesh, these sums have 0.46 states per eV and atom at the Fermi level."]}, "run_times": {"this_property": ["r²SCAN single point with band energies, 3 runs (6 atoms, 7×7×7 k-mesh): from 13 s (bands at 29 k-points) to 18 s (bands at 145 k-points) on 4 vCPUs (AMD EPYC), summing to 44 s.", "r²SCAN single point with band energies, 4 runs (6 atoms, 7×7×7 k-mesh): from 10 s (bands at 364 k-points) to 17 s (bands at 320 k-points) on 16 vCPUs (AMD EPYC), summing to 55 s.", "BoltzTraP2, band interpolation and Boltzmann transport, 4 runs (6 atoms, 8 bands): from 14 s (72 irreducible k-points) to 20 s (145 irreducible k-points) on 4 vCPUs (AMD EPYC), summing to 67 s.", "Together these used 22 vCPU-minutes."]}}